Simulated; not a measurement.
{"formula": "Cr5Si3", "space_group": "I4/mcm", "property": "relaxed structure and ground state", "method": {"name": "r²SCAN+rVV10", "program": "dft", "in_general": "The crystal is relaxed with density functional theory in a plane-wave PAW code, using r²SCAN+rVV10, with spin. That is r²SCAN, a meta-GGA functional, with the nonlocal rVV10 term for dispersion forces. DFT starts from a learned potential's guess (PET-MAD or PET-OMat) where that lies near the starting structure, and from the starting structure too where the guess goes far. A few collinear magnetic orders are tried wherever a moment survives, and the relaxation keeps the starting symmetry unless such an order lowers it. All this is at 0 K, for perfectly ordered crystals, without zero-point energy, spin–orbit coupling or a Hubbard U.", "caveats": ["In our tests, without rVV10, r²SCAN made most magnetic metals' net moments too large, a few by over half. A weak moment can be several times too large, and even a large one may not be real.", "r²SCAN puts the magnetic metals Cr, Fe and Co too low in energy beside many of their compounds, so one that has been made can seem unstable, most of all where that element is among its competing phases. In our tests, the formation energies of CoSb, Co₂P, Zr₂Co, HfCo₂, FeGe, FeSi and Cr₃Si lay about 0.1 to 0.2 eV per atom above measured ones, but those of Pt's alloys with Cr or Fe (CrPt₃, FePt, FePt₃ and Fe₃Pt) lay about as far below."]}, "notes": ["r²SCAN puts the magnetic metals Cr, Fe and Co too low in energy beside many of their compounds, so one that has been made can seem unstable, most of all where that element is among its competing phases. In our tests, the formation energies of CoSb, Co₂P, Zr₂Co, HfCo₂, FeGe, FeSi and Cr₃Si lay about 0.1 to 0.2 eV per atom above measured ones, but those of Pt's alloys with Cr or Fe (CrPt₃, FePt, FePt₃ and Fe₃Pt) lay about as far below.", "In our tests, without rVV10, r²SCAN made most magnetic metals' net moments too large, a few by over half. A weak moment can be several times too large, and even a large one may not be real."], "values": {"volume_Å3_per_atom": 12.07, "density_g_per_cm3": 5.92, "formation_energy_eV_per_atom": -0.208, "cohesive_energy_eV_per_atom": 4.36, "band_gap_eV": 0.0, "magnetic_order": "antiferromagnetic", "net_spin_moment_μB_per_formula_unit": 0.0, "largest_atomic_spin_moment_μB": 2.27}, "structure": {"cell": {"a": 9.143, "c": 4.621}, "sites": [["Cr", "4b", 0, 0.5, 0.25], ["Cr", "16k", 0.0778, 0.2263, 0], ["Si", "4a", 0, 0, 0.25], ["Si", "8h", 0.1649, 0.6649, 0]], "relaxed_in": "r²SCAN+rVV10", "starting_structure": "a measured one from the Crystallography Open Database", "before_relaxation": {"space_group": "I4/mcm", "cell": {"a": 9.17, "c": 4.636}, "sites": [["Cr", "4b", 0, 0.5, 0.25], ["Cr", "16k", 0.075, 0.224, 0], ["Si", "4a", 0, 0, 0.25], ["Si", "8h", 0.165, 0.665, 0]]}}, "measured": ["Measured at an unlisted temperature: a = 9.170 Å and c = 4.636 Å (Dauben et al., Journal of Physical Chemistry 60, 443, 1956; COD 1527284). The relaxed volume is 0.9% smaller. In the measured cell, the relaxed fractional coordinates put every atom within 0.04 Å of its measured place."], "notes_on_the_results": {"notes": ["Relaxed Cr₅Si₃: space group I4/mcm, 16 atoms in the primitive cell, 12.07 Å³ per atom, 5.92 g/cm³", "Neighbours: Cr1 has 10 Cr (2 at 2.31 and 8 at 2.85 Å) and 4 Si at 2.43 Å. Cr2 has 6 Si at 2.42 to 2.64 Å and 7 Cr at 2.53 to 3.00 Å. Si1 has 2 Si at 2.31 Å and 8 Cr at 2.47 Å. Si2 has 10 Cr (2 at 2.42, 4 at 2.43 and 4 at 2.64 Å).", "Formation energy: −0.208 eV per atom, from antiferromagnetic bcc Cr (space group Im-3m) and Si (space group Fd-3m).", "Cohesive energy: 4.36 eV per atom, from free atoms. The elements' own are Cr 3.75, Si 4.82. The calculated values leave out spin–orbit coupling, which lowers the cohesive energy of this crystal by 0.01 eV per atom, to 4.35. That estimate has only the changes in the elements' own cohesive energies.", "Magnetism: antiferromagnetic, with no net moment. Spins are opposed in all of the Cr2–Cr2 pairs at 2.53 Å and in all at 2.71 Å. The moments within atomic spheres, whose radii are about 0.4 of each atom's shortest bond and so grow with it, are Cr2 ±2.27 and ±1.20 μB.", "This is the lowest state found from 94 collinear starts. On one structure close to the final one, rougher runs with fewer k-points give the states these energies in meV per magnetic atom, by the share of pairs that are opposed: this order (all of Cr2–Cr2 at 2.53 Å, all at 2.71 Å and all at 3.00 Å), −100; all of Cr2–Cr2 at 2.53 Å, all at 2.71 Å and none at 3.00 Å, −67; none of Cr2–Cr2 at 2.53 Å, all at 2.71 Å and half at 3.00 Å, −66; all of Cr1–Cr1 at 2.31 Å, none of Cr2–Cr2 at 2.53 Å, all at 2.71 Å and none at 3.00 Å, −49; parallel (0.5 to 0.9 μB on Cr), 0. With each relaxed and with the full k-points, this state lies 81 meV per magnetic atom below parallel spins. The list leaves out further states, from −54 up. The atoms that count as magnetic here are 4/5 of the Cr.", "This order strains the crystal by up to 0.5% and shifts atoms by up to 0.04 Å, which is averaged out in the structure above.", "Band gap (r²SCAN+rVV10): none, so it is a metal. The density of states at the Fermi level, averaged over about 0.1 eV, is 0.54 per eV per atom."]}, "run_times": {"this_calculation": ["r²SCAN+rVV10 single point, 6 runs (16 atoms): from 8 s (160 k-points, light settings) to 36 s (160 k-points, spin-polarised, light settings) on 4 vCPUs, summing to 2.0 min.", "r²SCAN+rVV10 single point, 41 runs (spin-polarised): from 5 s (16 atoms, 160 k-points, light settings) to 1.8 min (16 atoms, 486 k-points) on 16 vCPUs, summing to 15 min.", "r²SCAN+rVV10 relaxation, 14 runs (16 atoms, spin-polarised): from 13 s (192 k-points, 5 steps) to 2.2 min (192 k-points, 11 steps) on 16 vCPUs, summing to 11 min.", "r²SCAN+rVV10 single point, 2 runs (16 atoms, 160 k-points, spin-polarised, light settings): 49 s to 5.8 min each on 4 vCPUs.", "r²SCAN+rVV10 single point, 54 runs (16 atoms, 160 k-points, spin-polarised, light settings): 19 s to 9.4 min each on 16 vCPUs, summing to 2.3 h.", "r²SCAN+rVV10 single point with band energies (16 atoms, 540 k-points, bands at 314 k-points, spin-polarised): 88 s on 16 vCPUs (Intel Xeon).", "Together these used 45 vCPU-hours."]}}